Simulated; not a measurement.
{"material": "amorphous SiO₂/largely crystalline HfO₂ with an oxide layer of 75% Pr and 25% Ba", "family": "dipole layers between amorphous silica and largely crystalline hafnia", "design": {"dopant": "Ba", "codopant": "Pr", "share": 75}, "added_cations_1e14_per_cm2": {"Ba": 1.81, "Pr": 5.44}, "method": "Learned potentials made this structure. NEP89 quenched the two films, and PET-MAD relaxed them, and then, with every mass set to 25 u, melted the middle of the stack at 5000 K, held it at 3200 K for 4.5 ps, cooled it to 1400 K in 9 ps and then to 100 K, and relaxed it. r²SCAN in our DFT code at 500 eV (PAW, Γ point, dipole correction) then relaxed it for up to 12 steps, towards 0.12 eV/Å. Atoms tagged 0 stayed where the potentials put them, and those tagged 2 moved as one body. The undoped stacks' and crystalline oxides' values were calculated beforehand in our DFT code, with the same PAW files. A threshold shift is the vacuum step of a blank, which is the same stack with a layer of HfO₂, less this stack's. The learned potential is poor for open 4f shells, so it melted La in place of Pr, and only the DFT relaxation tells the two apart. There Pr is trivalent, with its 4f electrons held in the core, so their levels are left out of the gap.", "check_against_measurements": "This method missed its check: for six elements, differences between mean shifts were 0.32 V off, where 0.25 was allowed and predicting no change gives 0.44. That supports a large change's direction, and not its size. The other quantities are unchecked. No measured shift was compared for Ba. No measured shift was compared for Pr.", "limits": "There is no silicon channel, gate metal or fixed charge, and the layer was put at the interface by hand. The potentials have no explicit long-range electrostatics. PET-MAD's energies favour large dipoles more than r²SCAN's do, so it probably exaggerates differences between layers. The slab's free faces can set its gap. The melt's height is fixed by an assumed volume for each oxide, which the added thickness mostly repeats.", "note": "This is one small glass. Its step scatters from glass to glass by 0.6 to 1.2 V, depending on the layer, so only the mean of many is a prediction. A state's shares are as our DFT code divides it among the atoms, and another division would give other shares.", "caution": "Some of these results are doubtful; see the notes after them.", "zero_of_the_shifts": "The blank only adds HfO₂ to HfO₂, which should shift nothing, yet its vacuum step lies 0.26 ± 0.05 V from that of the stack with no layer, for an unknown cause. So the zero of these shifts is unsure by about that much, and those from the blank were mostly more negative than the measured ones.", "threshold_shift_of_all_cells_V": {"mean": -0.905, "standard_error": 0.081, "cells": 128, "mean_from_the_stack_with_no_layer": -0.641}, "r2SCAN": {"vacuum_step_hafnia_less_silica_eV": -0.176, "slab_gap_eV": 3.985, "highest_filled_state_shares": {"Si": 0.05, "O": 0.95, "Hf": 0.0, "Pr": 0.0, "Ba": 0.0}, "lowest_empty_state_shares": {"Si": 0.12, "O": 0.63, "Hf": 0.05, "Pr": 0.18, "Ba": 0.02}, "threshold_shift_V": -1.242, "largest_force_left_eV_per_angstrom": 0.088, "dopants": {"Ba": {"effective_coordination_number": 6.18, "oxygen_bond_angstrom": 2.708, "share_of_its_oxygens_on_Si": 0.67, "share_of_its_oxygens_on_Hf": 0.4}, "Pr": {"effective_coordination_number": 5.56, "oxygen_bond_angstrom": 2.413, "share_of_its_oxygens_on_Si": 0.48, "share_of_its_oxygens_on_Hf": 0.52}}, "Si_O_Si_bridges": 42, "oxygens_on_one_Si": 12, "O_O_bonds": 0}, "structure_from_the_learned_potentials": {"cell_angstrom": [10.5, 10.5, 30.0], "elements": "Si O O Si Si Si Si O O Si Si O Si O O O O O O Si O O Si O O O O Si O Si O Si O O O O O O Si O O O Si O Si O Si Si O Si O Si Si O O Si O O O O O O O Si O Si O O O O O O O O O Hf Hf Hf O O O Hf O Hf O Hf O Hf Hf Hf O O O Hf O O Hf Hf O O Hf Hf O O O Hf O O Hf O O Hf O O O O O Hf Hf O O Hf O O Hf O O Hf Hf O O O O O O O O O O O Hf O O O O O Pr O O Pr Pr Ba O O O O Pr Pr O Pr O Ba O", "tags": "0001100000110101011101100110010111110111010011111000110111100100101010101212122222122221221121121121212111221112112121221122122221112112112111221111111111111111111", "positions_angstrom": [[0.76, 0.581, 6.15], [4.452, 4.374, 8.316], [8.65, 3.185, 7.039], [4.781, 4.796, 11.823], [9.631, 4.727, 10.827], [4.683, 7.5, 6.85], [5.706, 1.906, 6.243], [0.191, 9.733, 6.857], [2.17, 0.05, 5.498], [8.631, 1.666, 6.45], [7.039, 6.158, 10.956], [4.223, 8.438, 10.783], [9.533, 9.768, 8.0], [3.255, 6.447, 15.069], [4.379, 6.017, 6.237], [10.243, 3.484, 11.595], [1.183, 1.844, 7.076], [2.764, 1.106, 14.438], [5.592, 5.477, 10.627], [8.579, 1.996, 14.036], [5.341, 3.475, 5.978], [5.575, 10.397, 9.907], [6.718, 4.282, 14.251], [3.704, 10.429, 7.753], [3.813, 7.754, 8.206], [6.054, 9.387, 12.439], [10.354, 6.144, 11.014], [9.352, 4.511, 7.643], [2.787, 3.875, 6.34], [2.717, 5.734, 13.736], [4.206, 8.718, 5.859], [6.123, 1.698, 15.482], [10.064, 9.964, 9.498], [5.929, 3.304, 15.313], [8.21, 3.611, 14.107], [8.072, 1.341, 12.703], [7.197, 1.58, 5.7], [8.052, 4.88, 11.126], [3.581, 3.421, 9.41], [7.001, 6.936, 12.318], [8.646, 0.603, 7.693], [3.669, 3.914, 10.981], [1.56, 3.396, 7.287], [2.054, 3.38, 8.832], [3.13, 8.078, 9.651], [2.346, 4.186, 13.886], [1.111, 7.028, 11.467], [3.994, 0.278, 13.752], [2.118, 9.361, 9.543], [7.62, 7.162, 7.998], [9.89, 1.242, 5.457], [4.726, 0.668, 8.783], [4.996, 9.763, 11.355], [3.925, 0.302, 12.097], [8.622, 8.436, 7.995], [0.876, 9.826, 10.503], [7.329, 6.947, 9.559], [3.923, 1.844, 9.576], [5.816, 4.093, 12.868], [9.582, 4.357, 9.239], [0.354, 4.46, 7.008], [0.646, 8.579, 11.522], [4.675, 0.869, 5.523], [4.265, 4.461, 6.692], [3.893, 9.311, 14.386], [3.661, 10.243, 6.128], [2.252, 6.859, 10.285], [8.454, 5.859, 7.414], [1.576, 6.584, 12.939], [5.608, 1.663, 7.86], [0.902, 0.723, 11.232], [6.298, 7.531, 7.111], [2.231, 5.111, 20.488], [6.451, 1.556, 24.541], [7.537, 8.404, 20.314], [5.013, 1.555, 23.015], [5.697, 1.572, 18.969], [10.268, 5.05, 23.011], [6.125, 10.304, 22.728], [8.896, 5.049, 24.479], [3.599, 6.81, 22.535], [10.263, 1.554, 23.012], [10.104, 1.636, 14.429], [5.01, 8.556, 23.02], [3.597, 10.308, 22.532], [7.598, 10.303, 24.113], [8.857, 3.295, 22.527], [3.384, 6.923, 20.492], [7.601, 6.803, 24.113], [7.601, 3.3, 24.111], [2.147, 1.537, 20.689], [2.136, 8.553, 20.694], [3.64, 8.56, 24.493], [0.903, 5.032, 18.935], [7.438, 5.119, 20.602], [8.851, 6.805, 22.528], [3.317, 10.258, 20.462], [8.66, 10.113, 20.425], [1.199, 8.555, 24.54], [10.006, 5.076, 20.839], [2.348, 6.805, 24.117], [8.692, 3.48, 20.364], [6.134, 3.303, 22.72], [7.196, 0.293, 19.269], [0.828, 8.827, 16.927], [3.268, 3.293, 20.46], [0.884, 3.302, 22.72], [6.456, 5.051, 24.54], [0.739, 1.572, 19.09], [1.898, 10.272, 18.929], [7.32, 6.336, 18.394], [2.35, 3.302, 24.114], [4.522, 3.254, 18.89], [9.69, 1.566, 20.729], [0.877, 6.804, 22.727], [4.676, 8.616, 20.895], [0.875, 10.306, 22.726], [8.617, 6.716, 20.314], [2.346, 10.306, 24.117], [8.892, 8.555, 24.483], [6.896, 5.745, 14.902], [3.434, 6.462, 17.126], [3.641, 1.555, 24.489], [3.606, 3.301, 22.531], [5.833, 4.949, 19.082], [6.126, 6.806, 22.729], [1.204, 5.052, 24.54], [10.262, 8.555, 23.013], [5.017, 5.052, 23.016], [1.683, 5.218, 17.102], [9.952, 3.461, 18.801], [10.016, 8.506, 20.806], [8.847, 10.305, 22.526], [4.744, 4.976, 20.87], [4.432, 10.42, 18.765], [6.452, 8.554, 24.543], [4.784, 1.536, 20.857], [9.845, 10.22, 18.8], [1.199, 1.558, 24.541], [7.088, 3.114, 19.132], [0.775, 8.541, 19.069], [1.939, 3.202, 18.854], [3.645, 5.054, 24.485], [8.891, 1.55, 24.486], [4.817, 5.1, 17.206], [0.902, 1.292, 17.097], [9.668, 10.442, 16.402], [7.972, 8.509, 16.538], [9.993, 6.736, 18.735], [1.311, 2.285, 12.86], [2.848, 10.012, 16.611], [3.07, 3.185, 16.353], [5.365, 0.996, 14.26], [5.484, 1.295, 16.894], [4.299, 8.265, 16.866], [4.041, 5.926, 12.73], [6.073, 8.619, 18.449], [5.614, 7.694, 13.949], [7.728, 1.359, 15.379], [8.613, 6.492, 16.563], [4.705, 6.748, 19.015], [8.515, 1.662, 10.462], [2.153, 7.019, 18.753]]}, "structure_after_r2SCAN": {"cell_angstrom": [10.5, 10.5, 30.0], "elements": "Si O O Si Si Si Si O O Si Si O Si O O O O O O Si O O Si O O O O Si O Si O Si O O O O O O Si O O O Si O Si O Si Si O Si O Si Si O O Si O O O O O O O Si O Si O O O O O O O O O Hf Hf Hf O O O Hf O Hf O Hf O Hf Hf Hf O O O Hf O O Hf Hf O O Hf Hf O O O Hf O O Hf O O Hf O O O O O Hf Hf O O Hf O O Hf O O Hf Hf O O O O O O O O O O O Hf O O O O O Pr O O Pr Pr Ba O O O O Pr Pr O Pr O Ba O", "tags": "0001100000110101011101100110010111110111010011111000110111100100101010101212122222122221221121121121212111221112112121221122122221112112112111221111111111111111111", "positions_angstrom": [[0.76, 0.581, 6.15], [4.452, 4.374, 8.316], [8.65, 3.185, 7.039], [4.729, 4.813, 11.78], [9.595, 4.818, 10.81], [4.683, 7.5, 6.85], [5.706, 1.906, 6.243], [0.191, 9.733, 6.857], [2.17, 0.05, 5.498], [8.631, 1.666, 6.45], [6.981, 6.164, 10.941], [4.22, 8.378, 10.765], [9.533, 9.768, 8.0], [3.154, 6.452, 14.921], [4.379, 6.017, 6.237], [10.261, 3.631, 11.613], [1.183, 1.844, 7.076], [2.631, 1.064, 14.331], [5.569, 5.433, 10.573], [8.452, 1.984, 13.922], [5.341, 3.475, 5.978], [5.55, 10.356, 9.889], [6.623, 4.263, 14.235], [3.704, 10.429, 7.753], [3.813, 7.754, 8.206], [5.964, 9.381, 12.476], [10.228, 6.292, 10.894], [9.352, 4.511, 7.643], [2.787, 3.875, 6.34], [2.635, 5.712, 13.605], [4.206, 8.718, 5.859], [5.998, 1.638, 15.339], [10.079, 9.96, 9.484], [5.862, 3.256, 15.28], [8.112, 3.598, 14.071], [8.001, 1.419, 12.531], [7.197, 1.58, 5.7], [8.019, 4.907, 11.113], [3.578, 3.419, 9.405], [6.873, 6.93, 12.297], [8.646, 0.603, 7.693], [3.627, 3.915, 10.962], [1.56, 3.396, 7.287], [2.054, 3.38, 8.832], [3.113, 8.083, 9.637], [2.319, 4.16, 13.77], [1.036, 7.078, 11.393], [3.869, 0.261, 13.628], [2.142, 9.403, 9.543], [7.62, 7.162, 7.998], [9.89, 1.242, 5.457], [4.726, 0.668, 8.783], [4.963, 9.723, 11.332], [3.819, 0.244, 11.98], [8.622, 8.436, 7.995], [0.896, 9.882, 10.485], [7.303, 6.952, 9.549], [3.934, 1.85, 9.568], [5.707, 4.11, 12.867], [9.582, 4.357, 9.239], [0.354, 4.46, 7.008], [0.67, 8.653, 11.532], [4.675, 0.869, 5.523], [4.265, 4.461, 6.692], [3.76, 9.303, 14.278], [3.661, 10.243, 6.128], [2.171, 6.886, 10.219], [8.454, 5.859, 7.414], [1.442, 6.524, 12.846], [5.608, 1.663, 7.86], [0.874, 0.807, 11.155], [6.298, 7.531, 7.111], [2.055, 5.016, 20.257], [6.237, 1.433, 24.34], [7.371, 8.278, 20.136], [4.799, 1.432, 22.814], [5.516, 1.448, 18.782], [10.055, 4.927, 22.81], [5.911, 10.18, 22.527], [8.682, 4.926, 24.278], [3.386, 6.687, 22.334], [10.049, 1.431, 22.811], [9.972, 1.612, 14.331], [4.797, 8.433, 22.82], [3.384, 10.185, 22.331], [7.384, 10.18, 23.912], [8.644, 3.171, 22.326], [3.206, 6.826, 20.293], [7.387, 6.679, 23.912], [7.388, 3.176, 23.91], [1.959, 1.419, 20.488], [1.94, 8.438, 20.519], [3.426, 8.437, 24.292], [0.732, 4.906, 18.726], [7.253, 4.991, 20.413], [8.637, 6.681, 22.327], [3.133, 10.138, 20.264], [8.478, 9.989, 20.23], [0.985, 8.432, 24.339], [9.819, 4.958, 20.633], [2.134, 6.681, 23.916], [8.518, 3.355, 20.163], [5.92, 3.18, 22.518], [6.992, 0.162, 19.11], [0.637, 8.709, 16.702], [3.089, 3.183, 20.258], [0.671, 3.179, 22.519], [6.243, 4.928, 24.34], [0.572, 1.452, 18.899], [1.715, 10.143, 18.744], [7.177, 6.239, 18.231], [2.136, 3.179, 23.913], [4.35, 3.136, 18.687], [9.505, 1.444, 20.537], [0.664, 6.681, 22.526], [4.489, 8.511, 20.693], [0.662, 10.182, 22.525], [8.427, 6.588, 20.111], [2.132, 10.182, 23.916], [8.678, 8.431, 24.282], [6.79, 5.731, 14.871], [3.319, 6.383, 16.973], [3.427, 1.432, 24.288], [3.393, 3.178, 22.33], [5.67, 4.834, 18.899], [5.912, 6.682, 22.528], [0.991, 4.929, 24.339], [10.048, 8.432, 22.812], [4.804, 4.929, 22.815], [1.566, 5.128, 16.924], [9.782, 3.343, 18.602], [9.836, 8.393, 20.597], [8.634, 10.182, 22.325], [4.556, 4.841, 20.671], [4.231, 10.306, 18.54], [6.238, 8.43, 24.342], [4.592, 1.41, 20.654], [9.659, 10.121, 18.588], [0.985, 1.435, 24.34], [6.914, 2.977, 18.95], [0.598, 8.434, 18.876], [1.765, 3.087, 18.663], [3.431, 4.93, 24.284], [8.678, 1.426, 24.285], [4.672, 5.002, 17.018], [0.805, 1.185, 16.915], [9.517, 10.343, 16.214], [7.736, 8.553, 16.394], [9.841, 6.621, 18.526], [1.187, 2.296, 12.88], [2.7, 9.91, 16.453], [2.948, 3.08, 16.239], [5.218, 1.053, 14.072], [5.336, 1.157, 16.71], [4.234, 8.149, 16.642], [3.954, 5.973, 12.614], [5.927, 8.53, 18.267], [5.451, 7.665, 13.975], [7.592, 1.261, 15.206], [8.492, 6.514, 16.428], [4.559, 6.637, 18.84], [8.642, 1.754, 10.346], [2.013, 6.97, 18.544]]}, "notes_on_the_results": {"known_limit": "Where our DFT code holds a lanthanide's 4f shell in the core, it uses pslibrary's PAW files with an added f projector. That projector was set by agreement with VASP, so a repeat in VASP isn't wholly independent. "}, "run_times": ["melt and quench of 2 cells with the learned potential PET-MAD, 64 runs (163 atoms): 4,009 to 5,451 s each on 4 vCPUs (AMD EPYC).", "r²SCAN relaxation in our DFT code, 128 runs (163 atoms): 138 to 1,197 s each on 16 vCPUs (AMD EPYC, Intel Xeon).", "HSE06 single point in our DFT code, 4 runs (163 atoms): 580 to 788 s each on 16 vCPUs (AMD EPYC)."]}